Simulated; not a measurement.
{"formula": "CsBaVS4", "space_group": "Pnma", "property": "lattice thermal conductivity", "of": {"temperature_K": 600}, "method": {"name": "the phonons' Boltzmann equation with three-phonon, four-phonon and isotope scattering, and wave-like tunnelling between branches, on forces from r²SCAN+rVV10", "program": "The DFT code, phono3py 4.13 and FourPhonon 1.3, with our own scripts for the force constants", "known_error": "In our tests near 300 K, some in PBEsol, crystals that were too anharmonic for this method or had imaginary modes came out at 0.3 to 4 times the measured value."}, "notes": ["The crystal is taken as perfectly ordered, and any mixing of its elements on one kind of site, as in a solid solution, would usually lower the conductivity, and greatly if their masses differ widely.", "An element's sites are numbered in the order in which the structure lists them.", "Wavevectors q are in the reciprocal axes of the conventional cell.", "The remaining notes are on the crystal's structure and ground state.", "The gap in r²SCAN+rVV10 is typically 20 to 30% too narrow, by our tests."], "caution": "Some of these results are doubtful; see the notes after them.", "structure": {"cell": {"a": 11.838, "b": 6.819, "c": 10.017}, "sites": [["Cs", "4c", 0.0657, 0.25, 0.1313], ["Ba", "4c", 0.1524, 0.25, 0.5941], ["V", "4c", 0.3289, 0.25, 0.8802], ["S", "4c", 0.4203, 0.25, 0.0647], ["S", "4c", 0.4395, 0.25, 0.7103], ["S", "8d", 0.2226, -0.0021, 0.8662]], "relaxed_in": "r²SCAN+rVV10", "starting_structure": "a calculated one from the Materials Project"}, "values": {"conductivity_W_per_m_K": null}, "ground_state": {"method": "r²SCAN+rVV10", "program": "dft", "energy_above_hull_meV_per_atom": 0, "magnetic_order": "none"}, "notes_on_the_results": {"notes": ["The conductivity isn't settled, since at 600 K the calculated widths of its phonons are on average 10.1% of their frequencies, and we trust this perturbation theory only up to 8%. Without four-phonon scattering, whose calculated rates are unsure once they are so high, the mean width would be 5.6%. The fitted force constants give no imaginary phonon.", "The solution itself came to 0.35 W/(m K), as a mean over directions. That and the figures below may be far off, and count as no values. In our tests, crystals that were too anharmonic mostly came out at 0.4 to 0.9 times their measured conductivities, but CuI at 4 times. The force constants were fitted to the forces in 50 randomly displaced supercells, with Born charges found by perturbation theory with r²SCAN.", "By direction, the solution came to 0.32 W/(m K) along a, 0.39 along b and 0.35 along c.", "The heat capacity is 1.40 MJ/(m³ K). In displacements as large as classical thermal motion's, the cubic forces are 26% of the harmonic ones. The strongest bonds set that figure, which says little of a loosely held atom. Over all the modes, most of which carry little heat, the phonons' widths are on average 10.1% of their frequencies, and would be 5.6% without four-phonon scattering. Four-phonon collisions make 25% of the scattering of those that carry the heat.", "Half of the heat is carried by phonons below 29 cm⁻¹, and nine tenths below 87, in a spectrum that reaches 529 and whose widest gap runs from 235 to 424. Half is carried by free paths of over 5.5 nm, in modes that hold 0.66% of the heat capacity. Half is carried by phonons that are faster than 1.7 km/s, and half by those that live longer than 3.0 ps. These medians follow whichever modes still carry the heat, so more scattering can raise them.", "By frequency, in steps of 20 cm⁻¹ from zero, the shares of the heat are 24, 47, 10, 7, 3, 1, 2, 1, 0 and 0%, with 5% above 200. By branch, counted from the lowest at each wavevector, the first 6 carry 20, 21, 25, 4, 1 and 1%, and the other 78 together 27%.", "These are the 8 modes with the largest shares of the heat on this mesh of 225 wavevectors, each with its number of equivalent wavevectors, its frequency, speed and lifetime, and their joint share: branch 3 at q = (1/5, 0, 0), ×2, 18 cm⁻¹, 3.0 km/s, 11 ps, 4.0%; branch 3 at q = (0, 0, 1/5), ×2, 24 cm⁻¹, 3.4 km/s, 6.7 ps, 3.9%; branch 3 at q = (0, 1/9, 1/5), ×4, 29 cm⁻¹, 3.1 km/s, 4.8 ps, 3.6%; branch 3 at q = (1/5, 0, 1/5), ×4, 31 cm⁻¹, 3.2 km/s, 4.4 ps, 3.5%; branch 3 at q = (1/5, 1/9, 0), ×4, 24 cm⁻¹, 3.1 km/s, 3.7 ps, 2.5%; branch 3 at q = (0, 1/9, 0), ×2, 20 cm⁻¹, 3.6 km/s, 4.7 ps, 2.4%; branch 3 at q = (1/5, 1/9, 1/5), ×8, 34 cm⁻¹, 2.5 km/s, 2.4 ps, 2.0%; branch 2 at q = (0, 1/9, 0), ×2, 10 cm⁻¹, 1.8 km/s, 16 ps, 1.9%. The modes nearest Γ also stand for the longer waves that the mesh misses, so their shares, and those of the lowest frequencies, depend on the mesh. The four-phonon rates are sampled at random, so the lifetime and share of a mode that is scattered mostly that way can be far off.", "It would be 27% higher without four-phonon scattering, the same with one isotope of each element, and the same by relaxation times, which treat every collision as resisting the flow. Tunnelling between modes gives 44% of it, or 0.16 W/(m K), which is left out of the shares of the heat above. Our own correction for the longest sound waves, which phono3py's mesh samples poorly, gives 9% of the conductivity. In grains of 100 nm, whose walls scatter every phonon, it is 0.34 W/(m K), or 97% as much. That includes 0.16 W/(m K) of tunnelling, which was calculated again with the walls' scattering added to the modes' widths. Of the heat in those grains, tunnelling aside, half is carried below 29 cm⁻¹ and nine tenths below 97, and the lowest three branches carry 63%. With tunnelling, the conductivity within such a grain is 0.30 W/(m K) along a, 0.38 along b and 0.33 along c. Tunnelling isn't calculated again for the mean values without four-phonon scattering and with one isotope of each element, but is held at 0.16 W/(m K).", "By the fitted force constants, the lowest optical mode at Γ is 35 cm⁻¹, moving the atoms mostly along b, with 58% of its kinetic energy on Ba, 18% on Cs and 18% on S (13% on S3); and the lowest mode of the waves that double the cell, at q = (1/2, 0, 0), is 20 cm⁻¹, moving the atoms mostly along b, with 35% of its kinetic energy on Ba, 32% on Cs and 24% on S (13% on S3). Under 40 cm⁻¹ the fit can be off by tens of cm⁻¹, and can hide a weak instability. A mode can be low because its atoms are heavy, so these shares needn't show which atom is held most loosely.", "At 600 K its phonons are strongly damped. Heat then also shifts their frequencies, which is left out, and can change the value by a third or more.", "A separate calculation of its harmonic spectrum, by frozen waves, found no imaginary mode at its own wavevectors."]}, "run_times": {"this_property": ["Drawing of randomly displaced supercells: 2 s on 4 vCPUs (AMD EPYC).", "r²SCAN+rVV10 single point, 54 runs: from 16 s (112 atoms, 2 k-points) to 85 s (140 atoms, 2×2×2 k-mesh) on 16 vCPUs, summing to 26 min.", "r²SCAN DFPT permittivity and Born charges with their ground state (28 atoms, 24 k-points, further k-points of its own for the field's response): 52 s on 16 vCPUs (Intel Xeon).", "phono3py and FourPhonon, phonon Boltzmann transport with three-phonon scattering and randomly sampled four-phonon processes, after a fit of force constants to given forces (28 atoms, 225 three-phonon q-points): 5.9 min on 16 vCPUs (AMD EPYC).", "Together these used 8.8 vCPU-hours."]}}